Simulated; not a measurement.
{"material": "amorphous Ga₂₄Sb₁₈Se₅₈", "nominal_atomic_percent": {"Ga": 24.0, "Sb": 18.0, "Se": 58.0}, "how_its_cells_were_made": "A learned potential (a NEP) cooled 6 melts of about 100 atoms (starting temperature 1200 K) at 0.7 K/ps, under 0.3 GPa, and another, PET-MAD, annealed them. VASP, in r²SCAN+rVV10 without spin, then relaxed each glass's atoms and volume at 0 K. The melts were cooled under a load, which was chosen to bring six trial glasses near their measured densities. So fast a quench leaves more disorder than a real glass has, and the composition may really crystallise or unmix.", "cell": "Number 4 of 6. One cell's values scatter about the glass's.", "atoms_in_the_cell": {"Ga": 24, "Sb": 18, "Se": 58}, "structure": {"method": "A learned potential's quench, last relaxed in r²SCAN+rVV10 by our DFT code.", "cubic_cell_side_angstrom": 14.11, "positions_angstrom": {"Ga": [[7.05, 8.0, 2.97], [11.84, 9.37, 9.57], [2.49, 3.32, 11.95], [13.89, 9.56, 12.36], [8.08, 9.94, 9.6], [5.25, 11.46, 1.11], [5.0, 7.79, 10.23], [11.31, 1.11, 0.5], [10.3, 12.54, 8.28], [1.62, 9.16, 9.12], [1.43, 10.05, 5.12], [8.14, 13.97, 0.78], [6.52, 8.09, 13.35], [3.54, 13.24, 3.63], [9.04, 1.57, 7.36], [8.96, 2.01, 3.64], [8.8, 7.24, 10.75], [12.5, 10.99, 2.98], [2.81, 0.54, 9.6], [3.58, 7.77, 3.41], [13.85, 12.44, 9.89], [1.88, 10.53, 1.46], [10.14, 13.35, 4.46], [5.91, 0.71, 9.04]], "Sb": [[10.56, 8.0, 1.31], [12.79, 3.74, 2.96], [13.62, 5.63, 13.75], [13.64, 5.77, 5.94], [13.36, 2.39, 8.93], [9.76, 9.15, 5.0], [5.64, 1.3, 12.79], [4.16, 11.99, 6.89], [0.91, 3.25, 6.6], [5.54, 2.71, 2.29], [1.82, 2.55, 2.72], [6.03, 3.23, 6.37], [13.63, 7.62, 2.07], [13.69, 1.28, 12.11], [13.32, 5.93, 10.73], [9.89, 3.7, 10.84], [4.88, 5.16, 0.6], [7.02, 6.9, 7.44]], "Se": [[6.81, 6.04, 10.0], [1.6, 4.21, 14.03], [3.64, 3.5, 4.21], [6.03, 9.27, 8.48], [7.21, 9.26, 5.04], [0.79, 5.68, 3.69], [10.7, 0.77, 8.89], [8.03, 13.94, 3.24], [3.22, 11.62, 14.02], [10.48, 1.48, 5.41], [2.57, 8.22, 1.41], [7.05, 0.31, 6.97], [13.61, 7.97, 8.7], [13.67, 0.92, 0.61], [13.28, 9.28, 4.53], [11.61, 9.65, 11.89], [7.39, 3.79, 3.94], [7.6, 2.2, 0.22], [1.66, 11.03, 7.39], [9.79, 8.35, 8.69], [1.49, 11.82, 3.49], [11.55, 4.52, 8.91], [8.69, 12.14, 9.93], [6.94, 9.54, 1.13], [11.48, 4.82, 4.88], [10.23, 13.25, 0.01], [8.26, 3.83, 7.61], [12.57, 13.12, 11.72], [9.33, 11.8, 6.11], [1.22, 4.26, 9.98], [9.23, 6.85, 3.18], [8.25, 9.2, 11.97], [2.44, 0.85, 11.98], [13.64, 10.32, 0.74], [10.18, 10.31, 2.58], [11.51, 2.87, 12.71], [10.37, 2.89, 1.9], [14.02, 1.83, 4.68], [4.43, 8.45, 12.38], [4.43, 12.77, 9.41], [0.96, 7.47, 12.44], [5.4, 6.32, 3.25], [7.26, 5.89, 13.97], [4.14, 2.36, 8.82], [4.81, 3.93, 12.17], [0.78, 14.1, 8.45], [2.98, 7.25, 9.07], [4.94, 5.63, 6.79], [3.12, 8.47, 5.53], [3.4, 0.08, 5.83], [12.41, 11.32, 8.22], [6.59, 12.67, 13.63], [12.32, 13.23, 3.54], [3.06, 0.52, 1.71], [5.3, 11.7, 3.46], [1.33, 10.83, 10.92], [10.28, 5.97, 12.05], [7.35, 1.1, 10.89]]}}, "density": {"method": "The volume that VASP's r²SCAN+rVV10 gave after the learned potential's quench.", "known_error": "It was about 4% under the measured density in 32 chalcogenide glasses and films.", "g_per_cm3": 4.99}, "thermal_conductivity": {"method": "Calculated by the harmonic theory of Allen and Feldman, in r²SCAN+rVV10 without spin, by our plane-wave PAW DFT code. That relaxed the cell's atoms again at its volume, to 0.003 eV/Å, and found its force constants by perturbation theory, at 420 eV and Γ. They were interpolated to 4×4×4 wavevectors, with the long-ranged forces of the Born charges. A mode's diffusivity sums its couplings to the others by the heat flux, and we gave that sum's delta function a Gaussian's standard deviation of 0.4 meV, which is four spacings of the lower half of the modes. The modes have Bose–Einstein statistics, and the structure is frozen at every temperature. Anharmonicity, the long free paths of sound waves, any electrons' heat and a film's interfaces are left out.", "known_error": "It usually reads low, and it failed its check on changes. For about 35 chalcogenide glasses and films at room temperature, it gave a median of about 0.75 of the measured value, and 0.6 to 1.15 for eight in ten. Most bulk selenides read about 0.7, as did Ge₂Sb₂Te₅, the best-measured film, while one laboratory's films and two Te-rich glasses mostly read high. It followed the changes among bulk Ge–Ga–Se glasses, but among like tellurides it did worse than assuming none. Other temperatures are unchecked, and many such glasses soften or crystallise below 600 K.", "at_300_k_w_per_m_k": 0.204, "along_x_y_and_z_at_300_k_w_per_m_k": [0.218, 0.193, 0.2], "by_temperature_w_per_m_k": {"100 K": 0.18, "150 K": 0.194, "200 K": 0.199, "250 K": 0.202, "300 K": 0.204, "400 K": 0.206, "500 K": 0.206, "600 K": 0.207}}, "dielectric_response": {"method": "Perturbation theory in r²SCAN+rVV10 by our DFT code, on one shifted k-point, with the ions' part from the harmonic modes at Γ. One soft mode can dominate that part in a cell.", "known_error": "These weren't checked against measurements, and defect levels in a quenched cell's gap can inflate them. In 99 chalcogenide cells the electronic constant was a median 6% above that of a method in VASP, and the static one 9%. In this cell, the program warned that the k-points may be too few for this response.", "electronic_dielectric_constant": 9.09, "static_dielectric_constant": 20.6, "mean_born_charges_e": {"Ga": 2.63, "Sb": 2.75, "Se": -1.94}}, "run_times": ["r²SCAN+rVV10 relaxation, perturbation theory with a field and Allen–Feldman sums in our DFT code (100 atoms): 3,967 s on 16 vCPUs (AMD EPYC)."]}